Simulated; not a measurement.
{"formula": "Sr2CdTcO6", "space_group": "P-1", "property": "electric field gradients and quadrupole couplings", "method": {"name": "r²SCAN", "program": "dft", "known_error": "In our tests on 74 crystals, none a known magnet or with a U, 83 quadrupole couplings lay typically 10% from the measured ones, but small ones can be far off, and in four salts with nearly degenerate d orbitals Fe's Mössbauer splittings were mostly 1.6 to 3 times too large."}, "notes": ["The gradients are for atoms at rest. Vzz is the tensor's principal value of largest size. A coupling is the size of eQVzz/h, for the isotope's tabulated quadrupole moment Q (Stone, IAEA, INDC(NDS)-0833, 2021). A site's number counts its element's sites in the structure's order.", "The gradients are those of the magnetic state, whose order, uneven filling of the orbitals or slight distortion can give a site a gradient or an asymmetry that the structure's symmetry forbids. Where it makes a site's atoms differ, the largest is given. An NQR line leaves out the hyperfine field of that order, which would split it.", "The remaining notes are on the crystal's structure and ground state.", "Without a U, r²SCAN can turn an insulating oxide or halide with moments into a metal.", "r²SCAN can give a metal moments that are too large, or that the real one lacks, and can choose the wrong order."], "caution": "Some of these results are doubtful; see the notes after them.", "values": {"sites": {"Sr": {"Vzz_1e21_V_per_m2": -3.84, "asymmetry": 0.21, "isotope": "87Sr", "quadrupole_coupling_size_MHz": 28.4, "highest_NQR_line_MHz": 4.71}, "Cd": {"Vzz_1e21_V_per_m2": 3.7, "asymmetry": 0.88}, "Tc": {"Vzz_1e21_V_per_m2": 10.3, "asymmetry": 0.54, "isotope": "99Tc", "quadrupole_coupling_size_MHz": 32.0, "highest_NQR_line_MHz": 5.21}, "O1": {"Vzz_1e21_V_per_m2": 5.32, "asymmetry": 0.73, "Vzz_axis": "at 13° to its shortest bond (to Tc)", "isotope": "17O", "quadrupole_coupling_size_MHz": 3.3, "highest_NQR_line_MHz": 0.912}, "O2": {"Vzz_1e21_V_per_m2": 2.66, "asymmetry": 0.34, "Vzz_axis": "at 18° to its shortest bond (to Tc)", "isotope": "17O", "quadrupole_coupling_size_MHz": 1.65, "highest_NQR_line_MHz": 0.484}, "O3": {"Vzz_1e21_V_per_m2": 5.17, "asymmetry": 0.61, "Vzz_axis": "at 14° to its shortest bond (to Tc)", "isotope": "17O", "quadrupole_coupling_size_MHz": 3.2, "highest_NQR_line_MHz": 0.904}}}, "structure": {"cell": {"a": 5.705, "b": 5.713, "c": 5.781, "alpha": 119.05, "beta": 90.74, "gamma": 119.6}, "sites": [["Sr", "2i", 0.2496, 0.4886, 0.734], ["Cd", "1a", 0, 0, 0], ["Tc", "1f", 0.5, 0, 0.5], ["O", "2i", 0.213, 0.9949, 0.6761], ["O", "2i", 0.2867, 0.9231, 0.191], ["O", "2i", 0.3117, 0.5368, 0.3205]], "relaxed_in": "r²SCAN", "starting_structure": "a calculated one from the Alexandria database"}, "ground_state": {"method": "r²SCAN", "program": "dft", "energy_above_hull_meV_per_atom": 23, "magnetic_order": "ferromagnetic", "kind_of_order_is_decided_in_this_method": false}, "notes_on_the_results": {"notes": ["By Löwdin's projections, O1's p orbital along the axis of Vzz holds 1.59 electrons, and the two across it 1.70 each on average; O2's p orbital along the axis of Vzz holds 1.61 electrons, and the two across it 1.66 each on average; O3's p orbital along the axis of Vzz holds 1.59 electrons, and the two across it 1.70 each on average. These counts move charge from anions to cations, so they compare only between sites with like neighbours, and to about 0.03 electron. In our tests an imbalance of under 0.2 electron followed the gradient poorly.", "At Sr, Cd and Tc, a coarser mesh of k-points may change the gradient by up to a quarter, or by 0.04 × 10²¹ V/m² where it is small.", "Where the asymmetry is near 1, Vzz's sign and axis say little.", "The remaining notes are on the crystal's structure and ground state.", "The crystal's relaxation began in space group R-3 with 10 atoms in the primitive cell, and didn't keep that symmetry.", "The magnetic order is undecided, since the lowest states are too close to rank with confidence."]}, "run_times": {"this_property": ["r²SCAN single point with electric field gradients, 2 runs (20 atoms, spin-polarised): 3.4 min (360 k-points) and 5.0 min (770 k-points) on 16 vCPUs (Intel Xeon).", "r²SCAN single point (20 atoms, 360 k-points, spin-polarised): 1.9 min on 16 vCPUs (AMD EPYC).", "Together these used 2.8 vCPU-hours."]}}